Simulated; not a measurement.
{"formula": "Ag2HfCl6", "space_group": "P-31m", "property": "band gap", "method": {"name": "HSE06, without phonons or spin–orbit coupling, but for the values that name the coupling", "program": "dft", "known_error": "In our tests on ten ionic halides to which it gave 4 to 6 eV, HSE06 was 1.1 to 2.6 eV narrower than the measured band gap."}, "notes": ["HSE06's band edges were sought on its k-mesh, at points where the ground state's bands lie at or near their edges, and where its own levels pointed to a narrower gap. So a place that symmetry doesn't fix is usually taken from those bands, and is only rough.", "The change that spin–orbit coupling makes to the gap is from HSE06 made self-consistent with it.", "Coordinates of k are in the reciprocal axes of the conventional cell."], "values": {"band_gap_eV": 4.02, "gap_type": "indirect", "valence_top_at": "near k = (0.25, −0.12, 0.37)", "conduction_bottom_at": "Γ", "least_direct_gap_eV": 4.13, "least_direct_gap_at": "near k = (0.05, −0.03, 0.45)", "band_gap_with_spin_orbit_eV": 3.99, "least_direct_gap_with_spin_orbit_eV": 4.09}, "structure": {"cell": {"a": 6.648, "c": 5.89}, "sites": [["Ag", "2c", "1/3", "2/3", 0], ["Hf", "1a", 0, 0, 0], ["Cl", "6k", 0.3005, 0, 0.2457]], "relaxed_in": "r²SCAN+rVV10", "starting_structure": "a calculated one, made by putting other elements into a structure from the Materials Project or the Crystallography Open Database and relaxing it with the learned potential PET-OMat"}, "ground_state": {"method": "r²SCAN+rVV10", "program": "dft", "energy_above_hull_meV_per_atom": 19, "band_gap_eV": 2.91, "band_gap_with_spin_orbit_eV": 2.86, "magnetic_order": "none"}, "notes_on_the_results": {"notes": ["The remaining notes are on the crystal's structure and ground state.", "The crystal lies 19 meV per atom above another structure of this formula, one from Alexandria in space group P2_1/c."]}, "run_times": {"this_property": ["HSE06 single point with band energies, 2 runs (9 atoms): 8 s (3×3×3 k-mesh, bands at 2 k-points) and 20 s (4×4×4 k-mesh, bands at 4 k-points) on 16 vCPUs (AMD EPYC).", "HSE06+SOC single point with band energies (9 atoms, 3×3×3 k-mesh, bands at 2 k-points): 1.9 min on 16 vCPUs (AMD EPYC).", "Together these used 38 vCPU-minutes."]}}